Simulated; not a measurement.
{"formula": "CsTe4", "space_group": "P2_1/c", "property": "Bader charges", "method": {"name": "r²SCAN+rVV10, with Bader's analysis of the density", "program": "our DFT code", "known_error": "In our tests on over 100 crystals, our DFT code's and VASP's mean charges of an element differed by 0.01 e in the median, and by about 0.3 e at most, in perchlorates, where our DFT code's match a calculation with all the electrons."}, "notes": ["Sites are numbered by element in the order of the structure's list, and are given only where an element's atoms differ by 0.05 e or more.", "A Bader charge is not an oxidation state: in a salt it's usually smaller, and in an alloy it also counts how the atoms share the space.", "Our own script averages the atoms' charges, and gives any maximum of the density on a bond between two like atoms of a non-metal or metalloid to those atoms.", "The values leave out spin–orbit coupling.", "The remaining notes are on the crystal's structure and ground state.", "Without spin–orbit coupling, a narrow gap in r²SCAN+rVV10 of a compound of Sb, Te, Hg or Tl can be too wide as well as too narrow."], "structure": {"cell": {"a": 7.907, "b": 7.283, "c": 14.117, "beta": 94.49}, "sites": [["Cs", "4e", 0.1423, 0.1214, 0.3486], ["Te", "4e", 0.1226, 0.6133, 0.4644], ["Te", "4e", 0.3427, 0.5168, 0.2117], ["Te", "4e", 0.3779, 0.559, 0.6248], ["Te", "4e", 0.4581, 0.1936, 0.567]], "relaxed_in": "r²SCAN+rVV10", "starting_structure": "a calculated one from the Materials Project"}, "values": {"mean_charges_e": {"Cs": 0.78, "Te": -0.2}, "charges_of_unlike_sites_e": {"Te1": -0.34, "Te2": -0.35, "Te3": 0.05, "Te4": -0.14}, "mean_basin_volumes_Å3": {"Cs": 41.0, "Te": 40.3}}, "ground_state": {"method": "r²SCAN+rVV10", "program": "our DFT code", "energy_above_hull_meV_per_atom": 0, "magnetic_order": "none"}, "run_times": {"this_property": ["Our DFT code, r²SCAN+rVV10 single point with Bader charges (20 atoms, 60 k-points): 31 s on 16 vCPUs (AMD EPYC)."]}}